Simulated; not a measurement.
{"formula": "CaGa2Sb2", "space_group": "R-3m", "property": "electric field gradients and quadrupole couplings", "method": {"name": "r²SCAN+rVV10", "program": "dft", "known_error": "In our tests on 74 crystals, 83 quadrupole couplings of various elements lay typically 10% from the measured ones, and within 25% four times in five, though small ones can be far off."}, "notes": ["The gradients are for atoms at rest. Vzz is the tensor's principal value of largest size. A coupling is the size of eQVzz/h, for the isotope's tabulated quadrupole moment Q (Stone, IAEA, INDC(NDS)-0833, 2021).", "Spin–orbit coupling is left out, which can move the gradients at and beside Sb. In our tests it moved some heavy elements' by next to nothing, and Bi's in Bi₂Se₃ by over half."], "caution": "Some of these results are doubtful; see the notes after them.", "values": {"sites": {"Ca": {"Vzz_1e21_V_per_m2": 0.61, "asymmetry": 0.0, "isotope": "43Ca", "quadrupole_coupling_size_MHz": 0.599, "highest_NQR_line_MHz": 0.128}, "Ga": {"Vzz_1e21_V_per_m2": -5.5, "asymmetry": 0.0, "isotope": "69Ga", "quadrupole_coupling_size_MHz": 22.7, "highest_NQR_line_MHz": 11.4}, "Sb": {"Vzz_1e21_V_per_m2": -11.4, "asymmetry": 0.0, "Vzz_axis": "along c", "isotope": "121Sb", "quadrupole_coupling_size_MHz": 149, "highest_NQR_line_MHz": 44.8}}}, "structure": {"cell": {"a": 4.283, "c": 25.966}, "sites": [["Ca", "3a", 0, 0, 0], ["Ga", "6c", 0, 0, 0.4533], ["Sb", "6c", 0, 0, 0.2545]], "relaxed_in": "r²SCAN+rVV10", "starting_structure": "a calculated one, made by putting other elements into a structure from the Materials Project or the Crystallography Open Database and relaxing it with the learned potential PET-OMat"}, "ground_state": {"method": "r²SCAN+rVV10", "program": "dft", "energy_above_hull_meV_per_atom": 14, "magnetic_order": "none"}, "notes_on_the_results": {"notes": ["By Löwdin's projections, Sb's p orbital along the axis of Vzz holds 1.37 electrons, and the two across it 1.18 each on average. These counts move charge from anions to cations, so they compare only between sites with like neighbours, and to about 0.03 electron. In our tests an imbalance of under 0.2 electron followed the gradient poorly.", "At Ca and Ga, a coarser mesh of k-points may change the gradient by up to a quarter, or by 0.04 × 10²¹ V/m² where it is small."]}, "run_times": {"this_property": ["r²SCAN+rVV10 single point with electric field gradients (5 atoms, 3,200 k-points): 9 s on 16 vCPUs (AMD EPYC).", "r²SCAN+rVV10 single point with electric field gradients (5 atoms, 1,350 k-points): 14 s on 4 vCPUs (AMD EPYC).", "r²SCAN+rVV10 single point (5 atoms, 722 k-points): 16 s on 4 vCPUs (AMD EPYC).", "Together these used 4.4 vCPU-minutes."]}}